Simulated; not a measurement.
{"formula": "SnO2", "space_group": "P4_2/mnm", "property": "a dopant's or impurity's charge states, levels and formation energy", "of": {"defect": "K on Sn's site"}, "series": ["Guests on Sn's site in SnO2 (P4_2/mnm)", "K on Sn's site in different crystals"], "results": {"r²SCAN": {"method": {"name": "r²SCAN supercell at one k-point, searched from several starting structures in PBEsol, corrected for its size, and set against HSE06's band edges, with the energies of the states that are stable or nearly so from a larger supercell of 144 atoms", "program": "VASP 6.6.1 for the supercells and the alignment of the band edges, and our DFT code for the host's permittivities, gap in HSE06 and competing phases, with our own scripts for the search, the relaxations and the size correction", "known_error": "As it's run here, against 16 measured levels of s and p elements on a site (12 in Si or Ge), this method was 0.09 eV off on average, or 7% of the gap (34% at worst), where guessing mid-gap is 31% off. That passed our mark. It gave no value for 2 more. The tests of the method as it's run here weren't blind: the calculation, and our rules for which values count, were refined after results on those cases had been seen, though nothing was fitted to them. Localised holes have come out as much as 0.8 eV too deep, which for Zn in Ga₂O₃ was 108% of the measured depth. Formation energies were checked only for 8 interstitial 3d metals in Si, and were 0.43 eV (16%) from measured ones on average, and mostly too low.", "formation_energies": "They are VASP's, all lowered by 0.05 eV, which is our DFT code's difference from it on single points at a charge of −3, each with its own elements. That is because VASP's PAW files here are lighter."}, "values": {"host_band_gap_in_HSE06_eV": 2.85, "stable_charges": [-1, -2, -3], "further_charges_may_be_stable": true, "transition_levels": [{"charges": "-1/-2", "above_valence_band_eV": null, "below_conduction_band_eV": null}, {"charges": "-2/-3", "rests_on": "the carrier's orbital in the distorted cell without it, which avoids self-interaction", "above_valence_band_eV": 2.24, "below_conduction_band_eV": 0.61, "kind": "hole localised at the defect"}], "formation_energy_with_fermi_level_at_valence_band_top_eV": {"-1": null, "-2": 11.3, "-3": 13.54}, "formation_energy_with_fermi_level_in_mid_gap_eV": 8.45, "growth_for_these_energies": {"favours_the_defect": "most", "chemical_potentials_from_elements_at_0_K_eV": {"K": -2.36, "Sn": -3.41}, "in_equilibrium_with": ["O₂ gas at 1000 K and 1 bar", "solid K₂Sn₃O₇ from the Materials Project"]}, "unpaired_electrons": {"-2": 1, "-3": 0}, "capture_of_a_carrier": {"charge_before": -2, "captures": "electron", "zero_phonon_line_eV": 0.61, "relaxation_energy_eV": 1.07, "mean_phonon_energy_meV": 51, "huang_rhys_factor": 21.1, "classical_barrier_to_nonradiative_capture_eV": 0.05, "emission_peak_if_radiative_eV": null, "emission_width_at_300_K_eV": null}}, "bader_charges": {"method": "Bader's partition of r²SCAN's density in our DFT code, on VASP's structures and spins, in units of e. They are usually much smaller than formal charges.", "by_the_cell's_charge": {"−3": {"guest": 0.8, "atom_that_it_replaces": 2.63, "nearest_neighbours": [{"element": "O", "count": 6, "mean_charge": -1.32, "in_the_perfect_crystal": -1.31}]}}}, "second_code": {"method": "Our DFT code repeated the stable states in r²SCAN as single points on VASP's structures and spins, with its own PAW files and its own energies of the elements. It then searched each for a lower electronic state, with the spin free and the atoms held. The structures, the band edges, any change in a larger supercell and any hydrogen-like estimate are taken from the first calculation, so those aren't checked. For a localised carrier only the closed shell at its structure was repeated, since its energy is taken from that.", "levels_above_valence_band": {"(−2/−3)": {"VASP_eV": 2.24, "dft_eV": 2.19, "difference_as_percent_of_the_gap": -1.8}}, "formation_energy_from_the_elements_in_mid_gap": {"VASP_eV": 9.56, "dft_eV": 9.51, "difference_as_percent": -0.5}, "search_by_charge": {"−3": "It found no state more than 0.05 eV lower."}}}, "HSE06": {"method": {"name": "HSE06 supercell at one k-point, with the atoms relaxed from where r²SCAN left them after a search in PBEsol, and corrected for its size, with r²SCAN's changes of energy in a larger supercell of 144 atoms", "program": "Our DFT code, after the semilocal runs in VASP 6.6.1, with our own scripts for the search, the relaxations and the size correction", "known_error": "As it's run here, against 18 measured levels of s and p elements on a site (13 in Si or Ge), this method was 0.08 eV off on average, or 9% of the gap (36% at worst), and mostly too high, where guessing mid-gap is 32% off. That passed our mark. The tests of the method as it's run here weren't blind: the calculation, and our rules for which values count, were refined after results on those cases had been seen, though nothing was fitted to them. It usually binds a localised hole less deeply than the study in r²SCAN does."}, "values": {"host_band_gap_eV": 2.86, "stable_charges": [1, 0, -1, -2, -3], "transition_levels": [{"charges": "+1/0", "above_valence_band_eV": 0.6, "below_conduction_band_eV": 2.26}, {"charges": "0/-1", "above_valence_band_eV": 1.19, "below_conduction_band_eV": 1.67}, {"charges": "-1/-2", "above_valence_band_eV": 1.47, "below_conduction_band_eV": 1.39}, {"charges": "-2/-3", "above_valence_band_eV": 1.8, "below_conduction_band_eV": 1.06}], "capture_of_a_carrier": {"charge_before": -2, "captures": "hole", "zero_phonon_line_eV": 1.47, "relaxation_energy_eV": 0.9, "mean_phonon_energy_meV": 33, "huang_rhys_factor": 27.3, "classical_barrier_to_nonradiative_capture_eV": 0.09, "emission_peak_if_radiative_eV": 0.57, "emission_width_at_300_K_eV": 0.54}}}, "DD-RSH-CAM": {"method": {"name": "DD-RSH-CAM supercell at one k-point, with the atoms relaxed from where r²SCAN left them after a search in PBEsol, and from its own state with a further hole, and corrected for its size, with r²SCAN's changes of energy in a larger supercell of 144 atoms", "program": "Our DFT code, after the semilocal runs in VASP 6.6.1, with our own scripts for the search, the relaxations and the size correction", "known_error": "As it's run here, against 16 measured levels of s and p elements on a site (13 in Si or Ge), this method was 0.10 eV off on average, or 10% of the gap (42% at worst), and mostly too high, where guessing mid-gap is 31% off. That passed our mark. It gave no value for 2 more. The tests of the method as it's run here weren't blind: the calculation, and our rules for which values count, were refined after results on those cases had been seen, though nothing was fitted to them. Localised holes have come out over 1 eV too deep, which for Li in MgO is over 150% of the measured depth."}, "values": {"host_band_gap_eV": 4.14, "stable_charges": [1, 0, -1, -2, -3], "further_charges_may_be_stable": true, "transition_levels": [{"charges": "+1/0", "above_valence_band_eV": 1.95, "below_conduction_band_eV": 2.19}, {"charges": "0/-1", "above_valence_band_eV": 2.22, "below_conduction_band_eV": 1.93}, {"charges": "-1/-2", "above_valence_band_eV": 2.66, "below_conduction_band_eV": 1.48}, {"charges": "-2/-3", "above_valence_band_eV": 3.01, "below_conduction_band_eV": 1.13}], "capture_of_a_carrier": {"charge_before": 1, "captures": "electron", "zero_phonon_line_eV": 2.19, "relaxation_energy_eV": 1.29, "mean_phonon_energy_meV": 49, "huang_rhys_factor": 26.5, "classical_barrier_to_nonradiative_capture_eV": 0.16, "emission_peak_if_radiative_eV": 0.9, "emission_width_at_300_K_eV": 0.69}}}}, "agreement": "The functionals r²SCAN, HSE06 and DD-RSH-CAM agree that this defect can turn negative (an acceptor level), but not on whether it can also turn positive (a donor level): in r²SCAN it is stable at a charge of −1, −2 and −3; in HSE06 and DD-RSH-CAM at +1, 0, −1, −2 and −3. A level counts here however deep it is, and needn't dope the crystal. In r²SCAN a state at a disputed charge isn't counted, so that difference may not be real. Further charges may be stable in r²SCAN and DD-RSH-CAM. Of the levels that can be compared, (+1/0) differs most: HSE06 and DD-RSH-CAM put it 21% and 47% of the way up their gaps, and differ by 26% of the gap. Levels that aren't settled in r²SCAN are left out of this comparison, and may differ more. These results aren't independent: the hybrids start from r²SCAN's structures and spins, from each other's, or from their own with a further hole, and try no other charge, and r²SCAN takes HSE06's band edges. At a charge of 0 their spins differ, with a net moment of 1 μB in HSE06 and 3 μB in DD-RSH-CAM.", "formation_energy_from_the_elements_in_mid_gap": {"about": "The guest comes from its element at 0 K, and any atom that it replaces returns to its own, so no compound limits their chemical potentials. The Fermi level is in the middle of HSE06's gap, and each method has its own lowest charge there. The elements have r²SCAN's structures and magnetic orders in each method, but for weak moments and moves worth under 0.05 eV, and any change that r²SCAN found in a larger supercell is added in each, unless the notes on HSE06 say otherwise. Unless it's noted otherwise, the r²SCAN and rev-vdW-DF2 values are VASP's, shifted by our DFT code's difference from it on single points in r²SCAN. The HSE06 value comes from the same code and supercells as its levels, with no dispersion forces. The rev-vdW-DF2 value comes from single points in VASP on r²SCAN's structures and spins, at each charge within 0.5 eV of the lowest in r²SCAN. HSE06's and rev-vdW-DF2's formation energies haven't been checked against measurements. The charge in mid-gap is −2 in r²SCAN, −1 in HSE06.", "r²SCAN": {"program": "VASP, shifted towards our DFT code", "charge": -2, "energy_eV": 9.51}, "HSE06": {"program": "our DFT code", "charge": -1, "energy_eV": 9.6, "by_charge_with_fermi_level_at_valence_band_top_eV": {"+1": 9.23, "0": 9.84, "−1": 11.03, "−2": 12.5, "−3": 14.3}}, "rev-vdW-DF2": {"no_value": "In r²SCAN the state in mid-gap has a localised carrier that this functional isn't expected to hold, so it wasn't run."}, "agreement": {"on_the_sign": "they agree", "spread_eV": 0.09, "spread_as_percent_of_the_mean_size": 1}}, "explaining_quantities": {"about": "These are for the first supercell, and the charges that came out stable, except those whose energy is only an estimate. Each functional relaxes from the last one's structure, and stops once it's predicted to gain under 8 meV more (16 in r²SCAN, after its first step), so distances may be a few hundredths of an Å off its own minimum, or still the last one's. One k-point can split bonds that should be equal, by as much as 6% for a soft centre in a narrow gap, and so a splitting of that size doesn't show a real distortion. A guest's move off its site may be false too. Orbitals are Kohn–Sham ones at the supercell's one k-point, which misses the band edges, and count from that functional's own valence-band top with no correction for the cell's charge, so they aren't transition levels. The nearest atoms needn't all be bonded.", "host_band_edges_on_r²SCAN's_structure_with_the_mean_potentials_aligned": {"r²SCAN": {"valence_band_top_eV": 0.0, "conduction_band_bottom_eV": 1.8}, "HSE06": {"valence_band_top_eV": -0.92, "conduction_band_bottom_eV": 1.93}}, "host_static_permittivity_in_r²SCAN_principal_values": [9.6, 12.0, 12.0], "r²SCAN": {"moments_and_shares": "within VASP's atomic spheres", "nearest_atoms_of_the_replaced_atom_Å": {"O": [2.06, 2.06, 2.07, 2.07, 2.07, 2.07]}, "by_charge": {"-2": {"nearest_atoms_Å": {"O": [2.28, 2.3, 2.32, 2.33, 2.42, 2.48]}, "guest_off_its_site_Å": 0.35, "largest_move_of_a_host_atom_Å": 0.57, "percent_of_the_trapped_carrier_on_the_guest": 7}, "-3": {"nearest_atoms_Å": {"O": [2.29, 2.29, 2.34, 2.34, 2.43, 2.43]}, "guest_off_its_site_Å": 0.22, "largest_move_of_a_host_atom_Å": 0.41, "the_cell's_moment_μB": 0, "highest_filled_orbital": {"eV": 0.48, "percent_on_the_guest": 7}, "lowest_empty_orbital": {"eV": 3.07, "percent_on_the_guest": 0}}}}, "HSE06": {"moments_and_shares": "Hirshfeld's and Voronoi's, in our DFT code", "nearest_atoms_of_the_replaced_atom_Å": {"O": [2.06, 2.06, 2.06, 2.06, 2.06, 2.06]}, "by_charge": {"+1": {"nearest_atoms_Å": {"O": [2.28, 2.32, 2.35, 2.4, 2.5, 2.55]}, "guest_off_its_site_Å": 0.59, "largest_move_of_a_host_atom_Å": 0.65, "the_cell's_moment_μB": 4, "moment_on_the_guest_μB": 0.08, "highest_filled_orbital": {"eV": 0.11, "percent_on_the_guest": 0}, "lowest_empty_orbital": {"eV": 1.8, "percent_on_the_guest": 1}}, "0": {"nearest_atoms_Å": {"O": [2.25, 2.26, 2.29, 2.4, 2.48, 2.56]}, "guest_off_its_site_Å": 0.46, "largest_move_of_a_host_atom_Å": 1.5, "the_cell's_moment_μB": 1, "moment_on_the_guest_μB": 0.02, "highest_filled_orbital": {"eV": 0.45, "percent_on_the_guest": 5}, "lowest_empty_orbital": {"eV": 2.81, "percent_on_the_guest": 2}}, "-1": {"nearest_atoms_Å": {"O": [2.3, 2.33, 2.35, 2.35, 2.45, 2.46]}, "guest_off_its_site_Å": 0.41, "largest_move_of_a_host_atom_Å": 0.59, "the_cell's_moment_μB": 2, "moment_on_the_guest_μB": 0.07, "highest_filled_orbital": {"eV": 0.26, "percent_on_the_guest": 1}, "lowest_empty_orbital": {"eV": 2.06, "percent_on_the_guest": 3}}, "-2": {"nearest_atoms_Å": {"O": [2.3, 2.32, 2.34, 2.34, 2.43, 2.48]}, "guest_off_its_site_Å": 0.32, "largest_move_of_a_host_atom_Å": 0.57, "the_cell's_moment_μB": 1, "moment_on_the_guest_μB": 0.04, "highest_filled_orbital": {"eV": 0.28, "percent_on_the_guest": 0}, "lowest_empty_orbital": {"eV": 2.26, "percent_on_the_guest": 4}}, "-3": {"nearest_atoms_Å": {"O": [2.3, 2.31, 2.36, 2.36, 2.44, 2.44]}, "guest_off_its_site_Å": 0.17, "largest_move_of_a_host_atom_Å": 0.4, "the_cell's_moment_μB": 0, "highest_filled_orbital": {"eV": 0.37, "percent_on_the_guest": 4}, "lowest_empty_orbital": {"eV": 4.16, "percent_on_the_guest": 0}}}}, "DD-RSH-CAM": {"moments_and_shares": "Hirshfeld's and Voronoi's, in our DFT code", "nearest_atoms_of_the_replaced_atom_Å": {"O": [2.06, 2.06, 2.06, 2.06, 2.07, 2.07]}, "by_charge": {"+1": {"nearest_atoms_Å": {"O": [2.26, 2.3, 2.34, 2.4, 2.48, 2.54]}, "guest_off_its_site_Å": 0.5, "largest_move_of_a_host_atom_Å": 0.57, "the_cell's_moment_μB": 4, "moment_on_the_guest_μB": 0.08, "highest_filled_orbital": {"eV": 0.13, "percent_on_the_guest": 0}, "lowest_empty_orbital": {"eV": 4.05, "percent_on_the_guest": 1}}, "0": {"nearest_atoms_Å": {"O": [2.25, 2.36, 2.36, 2.37, 2.44, 2.44]}, "guest_off_its_site_Å": 0.34, "largest_move_of_a_host_atom_Å": 0.51, "the_cell's_moment_μB": 3, "moment_on_the_guest_μB": 0.07, "highest_filled_orbital": {"eV": 0.15, "percent_on_the_guest": 0}, "lowest_empty_orbital": {"eV": 4.1, "percent_on_the_guest": 1}}, "-1": {"nearest_atoms_Å": {"O": [2.31, 2.33, 2.36, 2.36, 2.43, 2.43]}, "guest_off_its_site_Å": 0.29, "largest_move_of_a_host_atom_Å": 0.52, "the_cell's_moment_μB": 2, "moment_on_the_guest_μB": 0.06, "highest_filled_orbital": {"eV": 0.28, "percent_on_the_guest": 1}, "lowest_empty_orbital": {"eV": 4.31, "percent_on_the_guest": 4}}, "-2": {"nearest_atoms_Å": {"O": [2.31, 2.32, 2.36, 2.36, 2.42, 2.45]}, "guest_off_its_site_Å": 0.22, "largest_move_of_a_host_atom_Å": 0.51, "the_cell's_moment_μB": 1, "moment_on_the_guest_μB": 0.03, "highest_filled_orbital": {"eV": 0.33, "percent_on_the_guest": 0}, "lowest_empty_orbital": {"eV": 4.46, "percent_on_the_guest": 4}}, "-3": {"nearest_atoms_Å": {"O": [2.31, 2.31, 2.38, 2.38, 2.43, 2.43]}, "guest_off_its_site_Å": 0.09, "largest_move_of_a_host_atom_Å": 0.37, "the_cell's_moment_μB": 0, "highest_filled_orbital": {"eV": 0.43, "percent_on_the_guest": 4}, "lowest_empty_orbital": {"eV": 5.5, "percent_on_the_guest": 0}}}}}, "structure": {"host": {"relaxed_in": "r²SCAN", "relaxed_by": "our DFT code", "cell": {"a": 4.759, "c": 3.201}, "sites": [["Sn", "2a", 0, 0, 0], ["O", "4f", 0.3059, 0.3059, 0]], "starting_structure": "a measured one from the Crystallography Open Database"}, "defect_in_r²SCAN": {"supercell_vectors_Å": [[9.519, 0.0, 0.0], [0.0, 9.519, 0.0], [0.0, 0.0, 9.603]], "the_16_nearest_atoms_from_the_guest_by_charge_Å": {"-2": [["O", 1.89, 1.28, -0.08], ["O", -1.3, -1.9, -0.08], ["O", -1.07, 0.66, 1.95], ["O", -0.86, 0.79, -2.01], ["O", 1.19, -1.23, 1.71], ["O", 1.19, -1.22, -1.8], ["Sn", 0.28, -0.33, 3.18], ["O", -1.21, 3.0, -0.07], ["Sn", 0.22, -0.26, -3.23], ["O", -3.09, 1.23, -0.08], ["Sn", -2.26, 2.25, 1.51], ["Sn", -2.2, 2.16, -1.73], ["O", 1.66, 1.22, 3.1], ["Sn", 2.65, 2.14, 1.5], ["Sn", -2.16, -2.66, 1.51], ["Sn", 2.63, 2.13, -1.68]], "-3": [["O", 1.85, 1.35, 0.0], ["O", -1.36, -1.85, 0.0], ["O", -0.94, 0.87, 1.95], ["O", -0.95, 0.87, -1.96], ["O", 1.15, -1.16, 1.81], ["O", 1.15, -1.16, -1.81], ["Sn", 0.15, -0.17, 3.19], ["Sn", 0.15, -0.17, -3.19], ["O", -1.32, 3.14, 0.0], ["O", -3.17, 1.31, 0.0], ["Sn", -2.27, 2.25, 1.63], ["Sn", -2.27, 2.25, -1.63], ["Sn", 2.56, 2.23, 1.6], ["Sn", 2.56, 2.23, -1.6], ["Sn", -2.23, -2.57, 1.6], ["Sn", -2.23, -2.57, -1.6]]}}}, "notes": {"on all the methods": ["Charges from +1 to −3 were calculated, in a supercell of 72 atoms whose images lie 9.5 Å apart. There, at one mean-value k-point, away from Γ, VASP relaxed 77 defect structures with PBEsol, and then, with r²SCAN, the best at each charge that the defect held. A relaxation stops, often at its first step in the second functional, once it is predicted to gain under 4 meV more in the first or 8 meV in the second (16 after its first step), and that gain is counted. One that runs out of steps may have up to 50 meV left. The size correction (after Kumagai and Oba) uses a static permittivity of 9.6 to 12.0 by axis. Of the structures in PBEsol, 44 began from random distortions, at charges of +1, 0, −1, −2 and −3. Where PBEsol left other forms near the best there, the lowest few were relaxed in r²SCAN too. Last, one in PBEsol began from the best structure of a nearby charge. That stage, with its finds carried to nearby charges, lowered the first supercell's own state by 0.13 eV at −1. Since the first supercell's size can decide between close structures, one more of them, at a charge of −3, was relaxed in r²SCAN in a larger one too. No clearly lower state came of that.", "Only the nearest neighbours are listed, so longer bonds may be left out.", "Every value leaves out spin–orbit coupling, which in r²SCAN hardly changes the host's gap.", "The host was relaxed with its symmetry kept. On a coarser k-mesh that both codes took, VASP's gap with the supercell's PAW files differs from our DFT code's in HSE06 by −0.016 eV (−0.5%), and in DD-RSH-CAM by −0.038 eV (−0.9%).", "DD-RSH-CAM's share of exact exchange comes from the electronic permittivity in r²SCAN, and wasn't made self-consistent. Fitted to the screening in the random-phase approximation on r²SCAN's bands, its inverse range is 1.46 Å⁻¹.", "The search can still miss a lower structure. In 91 settled defects of a random sample, twelve further random starting structures at each charge that they held lowered the least energy at some Fermi level by over 0.1 eV in 11, in r²SCAN's first supercell. The median of those falls was 0.4 eV (17% of the gap), and the largest 1.9 eV. Counting unstable charges too, 27 of 424 states fell by over 0.1 eV. This record's values include no such further random structures.", "At a charge of −1, the stage with random starts replaced the search's earlier state, for a gain of under 0.5 eV. That earlier state didn't go on to any larger supercell or hybrid, where it could be the lower. ", "To scale any error here, 0.1 eV is 3.5% of this crystal's gap in HSE06. The tests and other runs of ours that the methods' notes cite mostly used earlier builds of the programs."], "on r²SCAN": ["Aligned by the mean electrostatic potential, HSE06's valence-band top lies 0.92 eV below r²SCAN's, and its conduction-band bottom 0.13 eV above r²SCAN's, whose gap is 1.80 eV with the supercell's settings. Unless it is said below, a deep level stays put while those edges move, so its depth changes by that edge's shift.", "With r²SCAN, VASP also relaxed the states that are stable or nearly so in a larger supercell, of 144 atoms whose images lie 13.5 Å apart, and corrected them likewise. That changed their energies by +0.02 eV at −2, +0.15 eV at −2 with the hole trapped, +0.05 eV at −2 with the hole trapped in another way and +0.11 eV at −3. The results include those changes, while the structures and the relaxation that follows a capture are the first cell's. Any other charge takes the change of the nearest one that was repeated without a trapped carrier. Counting from the valence-band top, the first cell alone gave (0/−1) not settled; (−1/−2) not settled; (−2/−3) at 2.22 eV.", "The level (−1/−2) isn't given: a further hole may well be held like the one before it, but this method can't show how deeply. At the level (−2/−3) the hole is localised on a single O (one with 1 K and 2 Sn neighbours). Its energy is taken from the orbital that it empties, in the distorted cell with that orbital filled, since r²SCAN would spread it out, and moves with the valence-band top from r²SCAN to HSE06. It isn't known whether the defect can turn positive.", "At a charge of −3, it has 6 O at 2.29 to 2.43 Å, where Sn had 6 O at 2.06 Å. At a charge of −2 the defect has the localised hole. 72% of its orbital is on one O, with 12% on another O and 7% on one K nearby. The first O's 2 bonds to Sn, of 1.95 Å, lengthen by 0.11 Å, and its bond to K, of 2.34 Å, shortens by 0.02 Å. The O moves 0.27 Å out of the plane of those three.", "At a charge of −2 the defect can capture an electron from the conduction-band bottom, which frees 0.61 eV. The atoms then move, by 2.7 amu^½ Å in mass-weighted distance, and give 1.07 eV to phonons, which is more than that, so it gives off no light. Of that relaxation, 0.35 eV is the correction for the cell's size, mostly for the ions' polarisation beyond it. The motion and its forces are only those within the cell. By the forces that set off that motion, the phonons' mean energy is 51 meV, and so the Huang–Rhys factor is 21. The two states' parabolas cross 0.05 eV up, which is the classical barrier to capture without light. Any error in HSE06's gap passes into these energies. Stiff modes rule the phonons' mean energy, so the Huang–Rhys factor is a lower bound. In our tests of an earlier version of this method in GaN, emission peaks were 0.15 to 0.9 eV too low, or 4 to 26% of its gap.", "These further numbers aren't settled. States at a charge of +1, 0 and −1 aren't counted, since this method can't put a further, loosely held hole on the same footing as the trapped first one. If they are counted, then by r²SCAN's own states, at +1, 0, −1, −2 and −3, without the trapped one, the metastable (0/−1) lies 0.88 eV above the valence-band top, (+1/−1) lies 1.15 eV above the valence-band top and (−1/−2) lies 1.28 eV below the conduction-band bottom.", "By this method a hole also traps itself in the perfect crystal, by 0.19 eV, so no more than the rest of its depth binds it to the defect. Whether a charge more positive than −1 is stable isn't known, since that turns on an energy that this method can't give.", "These numbers aren't settled, and are only for information. With the Fermi level at the valence-band top, the formation energy came out at 10.88 eV or less at a charge of 0 and 11.05 eV or less at −1. A bound isn't a run's energy, but that of the next charge with a weakly bound carrier added.", "O₂ is taken as no richer than at 1000 K and 1 bar, and all else is at 0 K.", "The size correction reaches 1.9 eV in the first supercell, so the energy at a charge of −3 is less sure. HSE06 often makes so wide a gap too narrow, by a few tenths of an eV or, in the widest, by over 2 eV, so levels may lie further from one edge or both than is given, and one just inside the true gap may be missed. The edges' error also passes into the formation energies of charged states, and of those with a shallow or localised carrier.", "The chemical potentials rest on energies at 0 K in r²SCAN, by our DFT code, of the elements, the host and any competing phases, each relaxed within its symmetry and searched for lower magnetic states in small cells. Those phases were picked from lists of known and predicted crystals by earlier calculations and learned potentials' estimates, so one may have been missed. Unmeasured cells that seem to be only the host with a little of the guest weren't counted.", "The potentials depend on a compound of which our lists have no measured structure. If it isn't really so stable, the defect would usually cost less."], "on HSE06": ["Our DFT code then relaxed the perfect cell and six of the defect's structures in HSE06, on the same lattice. The perfect cell's atoms hardly moved. The valence-band top and the gap of 2.86 eV are HSE06's by our DFT code for the crystal's own cell, whose atoms were relaxed likewise, but on a k-mesh and with its symmetry kept. That widened the gap by 0.01 eV.", "At each structure's end our DFT code searched for a lower electronic state, with the net spin free. The atoms were held in that search, so it can miss a state that is lower only once they have moved. For the states that count it found none more than 0.03 eV lower.", "With r²SCAN, VASP also relaxed the states that are stable or nearly so in a larger supercell, of 144 atoms whose images lie 13.5 Å apart, and corrected them likewise. That changed their energies by +0.05 eV at −2 and +0.11 eV at −3. HSE06 wasn't run in that cell, and its energies at those charges are given the same changes. Any other charge takes the change of the nearest one that was repeated without a trapped carrier. Where its own hole is spread and not trapped, that state takes the change of the one without it.", "As the Fermi level rises through the gap, the defect's charge goes from +1 to 0, then −1, then −2, then −3. (+1/0) lies 0.60 eV above the valence-band top and 2.26 eV below the conduction-band bottom. (0/−1) lies 1.19 eV above the valence-band top and 1.67 eV below the conduction-band bottom. (−1/−2) lies 1.47 eV above the valence-band top and 1.39 eV below the conduction-band bottom. (−2/−3) lies 1.80 eV above the valence-band top and 1.06 eV below the conduction-band bottom.", "Counting from the valence-band top, the study from r²SCAN's energies, in HSE06's gap of 2.85 eV on r²SCAN's structure, has (0/−1) not settled; (−1/−2) not settled; (−2/−3) at 2.24 eV. That study's energy at a charge of −2 isn't plain r²SCAN's, whose self-interaction tends to spread a carrier. The trapped hole's energy is taken from its orbital, as calculated in the same structure without that carrier. Not all of that study's levels are settled.", "At a charge of −3, it has 6 O at 2.30 to 2.44 Å, where Sn had 6 O at 2.06 Å. At a charge of −2, with one unpaired electron and 76% of the atoms' spin on one O, it has 6 O at 2.30 to 2.48 Å, where Sn had 6 O at 2.06 Å, and lies 0.3 Å off the site. At a charge of −1, with two unpaired electrons and 74% of the atoms' spin on two O, it has 6 O at 2.30 to 2.46 Å, where Sn had 6 O at 2.06 Å, and lies 0.4 Å off the site. At a charge of 0, with one unpaired electron and 86% of the atoms' spin on two O, it has 6 O at 2.25 to 2.56 Å, where Sn had 6 O at 2.06 Å, and lies 0.5 Å off the site, and one O atom has moved 1.5 Å off its site, and two O have formed a bond of 1.29 Å. At a charge of +1, with four unpaired electrons and 77% of the atoms' spin on four O, it has 6 O at 2.28 to 2.55 Å, where Sn had 6 O at 2.06 Å, and lies 0.6 Å off the site.", "The defect's own relaxation in HSE06 gained 0.58 eV at +1, 0.54 eV at 0, 0.54 eV at −1, 0.04 eV at −2 and 0.05 eV at −3. With self-interaction taken out, the study in r²SCAN traps a hole 2.24 eV from the valence-band top, at a charge of −2. Methods can differ by half an eV or more on such a carrier, even on one structure.", "At a charge of −2 the defect can capture a hole from the valence-band top, which frees 1.47 eV. The atoms then move, by 3.0 amu^½ Å in mass-weighted distance, and give 0.90 eV to phonons, so the emission peaks at 0.57 eV. Of that relaxation, 0.24 eV is the correction for the cell's size, mostly for the ions' polarisation beyond it. The motion and its forces are only those within the cell. By the forces that set off that motion, the phonons' mean energy is 33 meV, and so the Huang–Rhys factor is 27. That makes the band 0.41 eV wide at half its height in the cold, and 0.54 eV at 300 K. The two states' parabolas cross 0.09 eV up, which is the classical barrier to capture without light. Any error in HSE06's gap passes into these energies. Stiff modes rule the phonons' mean energy, so the Huang–Rhys factor is a lower bound. This hybrid's light, as it's calculated here, wasn't checked against measurement.", "HSE06 often makes so wide a gap too narrow, by a few tenths of an eV or, in the widest, by over 2 eV, so levels may lie further from one edge or both than is given, and one just inside the true gap may be missed.", "The search can miss holes that are trapped on separate anions, and the hybrid was given a further start for them only where its notes say so, on one choice of atoms. So a state with several holes may lie lower than any here, by some tenths of an eV or more, which would move or add levels on the valence band's side."], "on DD-RSH-CAM": ["Our DFT code then relaxed the perfect cell and seven of the defect's structures in DD-RSH-CAM, on the same lattice. The perfect cell's atoms moved by up to 0.01 Å, which gained 0.02 eV, and the defect's structures were given the same moves beforehand. The valence-band top and the gap of 4.14 eV are DD-RSH-CAM's by our DFT code for the crystal's own cell, whose atoms were relaxed likewise, but on a k-mesh and with its symmetry kept. That widened the gap by 0.02 eV. DD-RSH-CAM's share of exact exchange falls from 100% at short range to 24% at long range, which is the inverse of the crystal's electronic permittivity, and is half way between at 0.3 Å.", "At each structure's end our DFT code searched for a lower electronic state, with the net spin free. The atoms were held in that search, so it can miss a state that is lower only once they have moved. For the states that count it found none more than 0.03 eV lower.", "At a charge of 0 the defect was also relaxed from this hybrid's state at a charge of −1, with a further hole put on another O nearby, which gave the state that counts, whose gain on relaxing is from there. It takes the larger supercell's change at −1, whatever is said of its own charge.", "With r²SCAN, VASP also relaxed the states that are stable or nearly so in a larger supercell, of 144 atoms whose images lie 13.5 Å apart, and corrected them likewise. That changed their energies by +0.05 eV at −2 and +0.11 eV at −3. DD-RSH-CAM wasn't run in that cell, and its energies at those charges are given the same changes. Any other charge takes the change of the nearest one that was repeated without a trapped carrier. Where its own hole is spread and not trapped, that state takes the change of the one without it.", "As the Fermi level rises through the gap, the defect's charge goes from +1 to 0, then −1, then −2, then −3. (+1/0) lies 1.95 eV above the valence-band top and 2.19 eV below the conduction-band bottom. (0/−1) lies 2.22 eV above the valence-band top and 1.93 eV below the conduction-band bottom. (−1/−2) lies 2.66 eV above the valence-band top and 1.48 eV below the conduction-band bottom. (−2/−3) lies 3.01 eV above the valence-band top and 1.13 eV below the conduction-band bottom.", "Counting from the valence-band top, the study from r²SCAN's energies, in HSE06's gap of 2.9 eV, has (0/−1) not settled; (−1/−2) not settled; (−2/−3) at 2.24 eV. That puts (−2/−3) 0.61 eV below HSE06's conduction-band bottom. That study's energy at a charge of −2 isn't plain r²SCAN's, whose self-interaction tends to spread a carrier. The trapped hole's energy is taken from its orbital, as calculated in the same structure without that carrier. Not all of that study's levels are settled.", "At a charge of −3, it has 6 O at 2.31 to 2.43 Å, where Sn had 6 O at 2.06 Å. At a charge of −2, with one unpaired electron and 84% of the atoms' spin on one O, it has 6 O at 2.31 to 2.45 Å, where Sn had 6 O at 2.06 Å. At a charge of −1, with two unpaired electrons and 84% of the atoms' spin on two O, it has 6 O at 2.31 to 2.43 Å, where Sn had 6 O at 2.06 Å, and lies 0.3 Å off the site. At a charge of 0, with three unpaired electrons and 86% of the atoms' spin on three O, it has 6 O at 2.25 to 2.44 Å, where Sn had 6 O at 2.06 Å, and lies 0.3 Å off the site. At a charge of +1, with four unpaired electrons and 87% of the atoms' spin on four O, it has 6 O at 2.26 to 2.54 Å, where Sn had 6 O at 2.06 Å, and lies 0.5 Å off the site.", "The defect's own relaxation in DD-RSH-CAM gained 1.08 eV at +1, 0.86 eV at 0, 0.75 eV at −1, 0.55 eV at −2 and 0.13 eV at −3. With self-interaction taken out, the study in r²SCAN traps a hole 2.24 eV from the valence-band top, at a charge of −2. Methods can differ by half an eV or more on such a carrier, even on one structure.", "At a charge of +1 the defect can capture an electron from the conduction-band bottom, which frees 2.19 eV. The atoms then move, by 2.9 amu^½ Å in mass-weighted distance, and give 1.29 eV to phonons, so the emission peaks at 0.90 eV. Of that relaxation, 0.29 eV is the correction for the cell's size, mostly for the ions' polarisation beyond it. The motion and its forces are only those within the cell. By the forces that set off that motion, the phonons' mean energy is 49 meV, and so the Huang–Rhys factor is 26. That makes the band 0.59 eV wide at half its height in the cold, and 0.69 eV at 300 K. The two states' parabolas cross 0.16 eV up, which is the classical barrier to capture without light. Any error in DD-RSH-CAM's gap passes into these energies. Stiff modes rule the phonons' mean energy, so the Huang–Rhys factor is a lower bound. This hybrid's light, as it's calculated here, wasn't checked against measurement.", "In our tests on oxides of Zn, Cd or main-group metals, DD-RSH-CAM's gap was usually wider than the measured one, in nine of them by 0.7 eV on average. So this gap may be too wide, and levels may lie nearer one edge or both than is given.", "The search can miss holes that are trapped on separate anions, and the hybrid was given a further start for them only where its notes say so, on one choice of atoms. So a state with several holes may lie lower than any here, by some tenths of an eV or more, which would move or add levels on the valence band's side.", "A further hole began with its spin parallel to the others. "]}, "run_times": ["HSE06 single point, with a search for lower states, in our DFT code (72 atoms): 282 s on 8 vCPUs (AMD EPYC).", "HSE06 relaxation, with a search for lower states, in our DFT code, 2 runs (72 atoms): 135 to 1,200 s each on 8 vCPUs (AMD EPYC, Intel Xeon).", "HSE06 band edges of the host in our DFT code (6 atoms): 7 s on 16 vCPUs (AMD EPYC).", "HSE06 relaxation of the host's own cell in our DFT code (6 atoms): 16 s on 8 vCPUs (AMD EPYC).", "HSE06 band edges of the host in our DFT code (6 atoms): 15 s on 8 vCPUs (AMD EPYC).", "HSE06 relaxation, with a search for lower states, in our DFT code, 6 runs (72 atoms): 15 to 63 s each on one H200.", "DD-RSH-CAM single point, with a search for lower states, in our DFT code, 2 runs (72 atoms): 334 to 1,872 s each on 8 vCPUs (AMD EPYC, Intel Xeon).", "DD-RSH-CAM relaxation, with a search for lower states, in our DFT code, 3 runs (72 atoms): 217 to 5,013 s each on 8 vCPUs (AMD EPYC, Intel Xeon).", "DD-RSH-CAM band edges of the host in our DFT code (6 atoms): 11 s on 16 vCPUs (AMD EPYC).", "DD-RSH-CAM relaxation of the host's own cell in our DFT code (6 atoms): 16 s on 8 vCPUs (AMD EPYC).", "DD-RSH-CAM band edges of the host in our DFT code (6 atoms): 15 s on 8 vCPUs (AMD EPYC).", "DD-RSH-CAM relaxation, with a search for lower states, in our DFT code, 6 runs (72 atoms): 22 to 60 s each on one H200.", "HSE06 single point, with a search for lower states, in our DFT code (72 atoms): 16 s on one H200.", "HSE06 single point of a reference in our DFT code, 2 runs (1 to 2 atoms): 16 to 22 s each on 8 vCPUs (AMD EPYC).", "r²SCAN single point, with a search for lower states, in our DFT code, 3 runs (72 atoms): 32 to 56 s each on 8 vCPUs (AMD EPYC).", "r²SCAN single point of a reference in our DFT code, 2 runs (1 to 2 atoms): 3 to 4 s each on 8 vCPUs (AMD EPYC)."]}